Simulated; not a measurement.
{"formula": "Mn2AuGa", "space_group": "P4/mmm", "property": "magnetocrystalline anisotropy and orbital moments", "method": {"name": "r²SCAN with spin–orbit coupling, in the projected form, by second variation, summed by tetrahedra, without the spins' canting", "program": "dft", "known_error": "On 20 ferromagnetic metals in our tests, given their measured structures and orders, it had the measured easy direction for 16 and the anisotropy constant within a factor of two for 10, but another order can reverse its sign. r²SCAN has no unique form for spins that can tilt. On 60 random magnets with small cells, in the DFT code but with smearing, older PAW data and coarser k-meshes, the spin–orbit part in its multicollinear form, which we trust less, differed from the projected form's by a median of 21%, and had the other sign for 6."}, "notes": ["With so heavy an element, second variation can be a third off a self-consistent result.", "The anisotropy is for 0 K, and includes the dipolar energy. We haven't tested the orbital moments against measurements.", "The remaining notes are on the crystal's structure and ground state.", "r²SCAN can give a metal moments that are too large, or that the real one lacks, and can choose the wrong order.", "r²SCAN's large moments on Mn made several metals' volumes over 5% too large in our tests."], "structure": {"cell": {"a": 4.081, "c": 3.719}, "sites": [["Mn", "2e", 0, 0.5, 0.5], ["Au", "1a", 0, 0, 0], ["Ga", "1c", 0.5, 0.5, 0]], "relaxed_in": "r²SCAN", "starting_structure": "a calculated one from the Alexandria database"}, "values": {"anisotropy_constant_MJ_per_m3": -0.016, "anisotropy_energy_meV_per_magnetic_atom": -0.003, "easy_plane_at_right_angles_to": "c", "direction_is_clear_of_the_k_point_error": false, "orbital_moments_μB": {"spins along c": {"Mn": 0.003, "Ga": -0.003}, "spins along a": {"Mn": 0.008, "Ga": -0.002}}}, "ground_state": {"method": "r²SCAN", "program": "dft", "energy_above_hull_meV_per_atom": 25, "magnetic_order": "antiferromagnetic"}, "notes_on_the_results": {"notes": ["In the calculated order, spins are opposed in half of the Mn–Mn pairs at 2.89 Å and in none at 3.72 Å. The real crystal's pattern can be another.", "Spin–orbit coupling is added to the collinear state by second variation. In r²SCAN the spin moments within atomic spheres are Mn ±3.95; Ga ±0.13 and 0.00 μB.", "The spins come out lying in the plane at right angles to c. Along c they cost 0.0030 meV per magnetic atom more, so K = −0.0157 MJ/m³, to within about 0.0324 from the k-points and how they are summed. K is too near its error, so which direction is easier isn't settled.", "In meV per magnetic atom, the energy along a less that along c is made of −0.051 from spin–orbit coupling in second variation with smearing, −0.006 from removing the smearing and +0.054 from the dipolar fields between the atoms (without a sample's shape). Half the change in each element's spin–orbit energy is Mn −0.048, Au −0.059, Ga +0.029. That splits what two elements cause together equally between them, and would add up to the first part if second order were exact. Here the shares add up to −0.078, which is far from it, so they are at best a rough guide to which element causes the anisotropy.", "Orbital moments are means over a site's atoms, projected on orthogonalised (Löwdin) atomic orbitals, in second variation, and positive where parallel to the atom's spin.", "The dipolar part is summed over the spin density of the run without spin–orbit coupling. It leaves out each atom's field on itself, taking an atom to be all the points that lie nearest to it. With touching spheres as the atoms, it would be +0.053 meV per magnetic atom, in place of +0.054.", "In its projected form, r²SCAN sees the spin density only along the direction that is being tested, so a tilt of the spins away from that direction has no exchange field. Symmetry lets the spins cant when they lie along some of these directions. The projected form leaves out the energy of that canting, which can exceed the whole anisotropy, and reverse its sign.", "By the DFT code's own check, second variation's spin–orbit part may be off even in sign, through terms of higher order in the coupling or too coarse a k-mesh.", "The finest k-mesh has 6,750 points. The directions' energies are summed on it by tetrahedra, which have no smearing but converge more slowly with the k-mesh. The density, the spin and orbital moments and the elements' shares have a Gaussian smearing of 0.1 eV. The PAW data and the cutoff, of 528 eV, are the defaults of the DFT code."]}, "run_times": {"this_property": ["r²SCAN single point (16 atoms, 250 k-points, spin-polarised): 38 s on 8 vCPUs (Intel Xeon).", "NumPy and SciPy, dipolar sum over the spin density: 9 s on 8 vCPUs (Intel Xeon).", "r²SCAN single point with force-theorem magnetic anisotropy, continued from the converged state, 2 runs (16 atoms, 250 k-points, spin-polarised): 6.5 min (2,000-point k-mesh for the non-self-consistent bands) and 13 min (6,750-point k-mesh for the non-self-consistent bands) on 8 vCPUs (Intel Xeon).", "Together these used 2.7 vCPU-hours."]}}